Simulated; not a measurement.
{"formula": "Rb2Hg3UBr6", "space_group": "C2/m", "property": "effective masses", "method": {"name": "r²SCAN+rVV10 without spin–orbit coupling or phonons, as the bare bands' conductivity masses, averaged over each edge's carriers at 300 K", "program": "The DFT code and BoltzTraP2 26.3.1"}, "notes": ["A carrier's mass is the harmonic mean over directions.", "The distance to the next band is the least at one k-point, among the states within 0.1 eV of the edge.", "A density-of-states mass is that of one band with both spins which would hold as many carriers.", "The moments are held in their order, which a real crystal may have lost at 300 K. Another order, even of nearly the same energy, can halve or double a heavy mass.", "Values are capped at 50 mₑ. A heavier mass is only rough, and the interpolation's noise can make it far too light.", "In reality an actinide's 5f bands are much changed by spin–orbit coupling and by correlation, which are left out, so the figures for any edge that is made of them are only a rough guide.", "Coordinates of k are in the reciprocal axes of the conventional cell.", "The remaining notes are on the crystal's structure and ground state.", "A partly filled 5f shell has several states in r²SCAN, and a calculation can end in one that is up to 0.1 eV per atom above the lowest, with another gap and another ranking of the magnetic orders.", "The ground state's moments on uranium are the spins alone, without the orbital moments that spin–orbit coupling brings. The real moments on uranium, and their order, may be quite different, or they may vanish.", "r²SCAN puts the filled 5f levels of uranium too high and the empty ones too low, so the real gap may be much wider than r²SCAN's, as it was by 1.5 to 2 eV in our tests of three dioxides. Spin–orbit coupling, which is left out, splits the 5f bands of uranium, and may change the band gap markedly.", "r²SCAN+rVV10 can choose the wrong magnetic order, or give one to a crystal that really has none."], "caution": "Some of these results are doubtful; see the notes after them.", "values": {"electron_mass_mₑ": 22, "electron_masses_by_direction_mₑ": {"along c": 9.2, "along b": "over 50", "normal to the bc plane": "over 50"}, "electron_density_of_states_mass_mₑ": 7.5, "effective_density_of_conduction_states_at_300_K_per_cm3": 5.1e+20, "conduction_bottom_at": "zone-boundary point k = (0, 0, 0.5)", "distance_to_the_next_conduction_band_of_its_spin_eV": 0.39, "distance_to_the_conduction_bottom_of_the_other_spin_eV": 1.01, "hole_mass_mₑ": 3.5, "hole_masses_by_direction_mₑ": {"at 6° from [10−1]": 2.2, "at 15° from [101]": 3.5, "along b": 7.4}, "hole_density_of_states_mass_mₑ": 2.2, "effective_density_of_valence_states_at_300_K_per_cm3": 7.9e+19, "valence_top_at": "zone-boundary point k = (0, 0, 0.5)", "distance_to_the_next_valence_band_of_its_spin_eV": 0.04, "distance_to_the_valence_top_of_the_other_spin_eV": 0.06}, "structure": {"cell": {"a": 8.831, "b": 13.932, "c": 7.584, "beta": 101.75}, "sites": [["Rb", "4g", 0, 0.1538, 0], ["Hg", "2c", 0, 0, 0.5], ["Hg", "4h", 0, 0.2393, 0.5], ["U", "2b", 0, 0.5, 0], ["Br", "4i", 0.2917, 0, 0.2361], ["Br", "8j", 0.1818, 0.3585, 0.1947]], "relaxed_in": "r²SCAN+rVV10", "starting_structure": "a calculated one from the Alexandria database"}, "ground_state": {"method": "r²SCAN+rVV10", "program": "dft", "energy_above_hull_meV_per_atom": 138, "magnetic_order": "ferromagnetic", "kind_of_order_is_decided_in_this_method": false}, "notes_on_the_results": {"notes": ["Electrons, whose edge lies at the zone-boundary point k = (0, 0, 0.5): 9.25 mₑ along c, 59 along b and 81 normal to the bc plane, with a harmonic mean of 21.8. Their density-of-states mass, that of one band with both spins which would hold as many carriers as all their valleys do, is 7.47 mₑ. At the edge's own wavevector, the next band of its spin lies 0.50 eV higher. Among the states within 0.1 eV of the edge, that vertical distance falls to about 0.39 eV. The other spin's edge lies about 1.01 eV higher.", "HSE06 puts a band edge in another valley, so the masses may differ from these.", "The gap of these bands, 0.74 eV, is well under HSE06's, 1.76, so their edges may be other states than the real ones, or have other shapes.", "The remaining notes are on the crystal's structure and ground state.", "The crystal's relaxation moved far from the starting structure.", "The crystal's strongest bonds, judged by their lengths, formed layers before its relaxation, and now form a three-dimensional network.", "The magnetic order is undecided, since the orders that were compared may have ended in different structures or states.", "The electrons can settle in several states here, whose bands differ. The runs for r²SCAN+rVV10's bands were checked against the state that gives the energy, by their energy and their gap on its k-mesh.", "A further r²SCAN+rVV10 start on the same structure and k-points, with the DFT code's light search for a lower state, ended at the same energy. That search tries few states, and is no full test of this one's stability, so there may be a lower one, with other bands.", "The r²SCAN+rVV10 runs with spin–orbit coupling give no gap here, since they weren't set up from these bands."], "on_the_method": {"known_error": "We have no test on magnets or on bands as narrow as its electrons' and holes', whose masses depend strongly on the functional, and whose real carriers often hop as small polarons."}}, "run_times": {"this_property": ["r²SCAN+rVV10 single point with band energies, 5 runs (12 atoms, 96 k-points, spin-polarised): from 1.8 min (bands at 44 k-points) to 3.4 min (bands at 320 k-points) on 16 vCPUs (Intel Xeon), summing to 13 min.", "BoltzTraP2, band interpolation and Boltzmann transport (12 atoms, 6 bands, 309 irreducible k-points): 6 s on 16 vCPUs (AMD EPYC).", "Together these used 3.6 vCPU-hours."]}}